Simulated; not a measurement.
{"property": "migration barrier of a dopant or an impurity", "host": "Si3N4", "host_structure": "β-phase", "guest": "P", "defect": "interstitial P", "charge": -1, "unpaired_electrons": 0, "choice_of_charge": "A rough first look in r²SCAN tried the charges +5, +3, +1 and −1, and set aside +5, for which it had no lowest form that held its carriers. This one was taken as the lowest of the rest over part of the gap. It needn't be the stable one at a given Fermi level.", "definition": "The highest point of the lowest path that was found on which the guest can travel without end in at least one direction, counted from the defect's lowest form (a form is a relaxed local minimum), at a fixed charge and spin. As for diffusion in equilibrium, the path needn't pass through that form, though a guest that starts there has to get out of it first. The guest may take a host atom's site while that atom stays beside it (within 3.3 Å for the lowest form, unless the path has a lower one, and about 4.3 Å on the way, or 0.3 Å more in the larger cell). It leaves out the energy to form the defect, and any trapping at others.", "method": "Plane-wave PAW DFT in our DFT code, on the host's r²SCAN lattice, with the supercell fixed and all atoms free. Forms were relaxed from many starts and joined by climbing-image elastic bands, in r²SCAN at 420 eV, in 126 sites with one mean-value k-point. The search then went on from its low forms and hops in 280 sites with the Γ point. In all it took 68 relaxations and 48 bands in r²SCAN. r²SCAN's barrier is from single points on the deciding structures, at 520 eV with one mean-value k-point. HSE06's adds to each of those the change from r²SCAN to HSE06 in the 126-site cell, where both relaxed the forms and the bands. HSE06 had no search of its own. The barrier has no spin polarisation. Single points at 420 eV, with the searches' k-points, then tested the lowest form and the highest saddle against r²SCAN's triplet and, if that lay under 2.5 eV above, against a start with opposite spins. Warnings about magnetism can come from those. A charged cell has a uniform background, and no correction, which would nearly cancel in a barrier. There is no zero-point, thermal, spin–orbit or added dispersion term.", "known_errors": "Against measured barriers of interstitials, r²SCAN missed 13 in covalent semiconductors, mostly silicon, by 0.11 eV on average (at worst 0.75 too low); 5 of H, Li and He in TiO₂, SnO₂ and In₂O₃ by 0.42 eV on average (at worst 1.15 too low); and 10 loosely measured ones, most in nitrides, by 0.43 eV on average (at worst 1.15 too low). HSE06 did about as well. None was of a halogen or in HfO₂, ZrO₂ or Al₂O₃, and a measured barrier can include trapping or be along a harder direction. The search can miss a lower form or path. A second one, with other random starts and twice the effort, moved 3 of 97 barriers by over 0.1 eV. VASP, on the same structures, came within 0.02 eV of 18 r²SCAN barriers of closed-shell defects in hosts with a gap, on average, and 0.11 at worst.", "migration_barrier_eV": {"r2SCAN": 0.71, "HSE06": 0.69}, "r2SCAN_barrier_is_for_travel": "along [0 0 1]", "directions": {"about": "These are r²SCAN's as relaxed, and those by extent count from form A. Directions and planes are in the conventional cell, and stand for their equivalents, which together may span more dimensions than one path does. All but the lowest had a lighter search, and so are upper bounds.", "r2SCAN_barriers_by_extent_of_travel_eV": {"along [0 0 1]": 0.71, "in all three dimensions": 3.29}}, "path": {"about": "Structures and energies here are r²SCAN's as relaxed, before the final single points, and energies count from form A. A letter stands for all of a form's copies by symmetry, and a hop may be taken either way. Up to five of the lowest forms are listed, with those on the path. Other atoms than those named may lie well off their sites.", "forms": {"A": {"r2SCAN_energy_eV": 0.0, "is": "P between the sites. Nearest to the guest are 1 N at 2.01 Å and 1 Si at 2.25 Å."}, "B": {"r2SCAN_energy_eV": 1.22, "is": "P 0.6 Å from a site of N, with a displaced N atom 1.6 Å from it. Nearest to the guest are 1 N at 1.60 Å."}, "C": {"r2SCAN_energy_eV": 2.03, "is": "P on a site of N, with a displaced N atom 1.7 Å from it. Nearest to the guest are 1 N at 1.70 Å and 3 Si at 2.08 to 2.10 Å."}, "D": {"r2SCAN_energy_eV": 2.55, "is": "P between the sites, with a displaced N atom 1.6 Å from it. Nearest to the guest are 1 N at 1.62 Å and 1 Si at 2.10 Å."}, "E": {"r2SCAN_energy_eV": 2.59, "is": "P 0.8 Å from a site of N, with a displaced N atom 1.8 Å from it. Nearest to the guest are 1 N at 1.78 Å and 3 Si at 2.02 to 2.22 Å."}}, "hops": [{"hop": 1, "between": ["A", "A"], "largest_moves": "P by 1.6 Å", "r2SCAN_energies_along_it_eV": [0.0, 0.13, 0.71, 0.3, 0.02, 0.0], "is_the_highest": true}], "a_sequence_of_hops_that_repeats": [1], "at_the_highest_saddle": "Nearest to the guest are 2 N at 2.36 to 2.44 Å, 6 Si at 2.63 to 2.86 Å and at least 4 N at 2.80 to 2.83 Å."}, "r2SCAN_as_relaxed_by_sites_in_the_supercell_eV": {"126": 0.72, "280": 0.71, "126, for the larger cell's form and saddle": 0.71}, "structures": {"about": "The cells are the host's r²SCAN ones. The atoms are those within 4.5 Å of the guest, in Å from it, as r²SCAN relaxed them. The saddle needn't lie beside the lowest form.", "space_group": "P6_3/m (176)", "conventional_cell_ang": [[7.605, 0.0, 0.0], [-3.803, 6.587, 0.0], [0.0, 0.0, 2.906]], "supercell_ang": [[0.0, 0.0, 14.528], [15.211, 0.0, 0.0], [-7.606, 13.173, 0.0]], "lowest_form": ["P 0.00 0.00 0.00", "N -1.02 1.73 0.01", "Si 1.98 1.07 0.01", "Si -2.51 0.71 0.01", "N 2.55 -0.65 0.01", "Si -0.20 2.27 -1.50", "Si -0.20 2.27 1.51", "N 1.47 1.85 -1.54", "N 1.47 1.84 1.55", "N -1.49 -2.50 0.01", "N -2.57 -0.22 -1.46", "N -2.57 -0.22 1.47", "Si 0.15 -3.09 0.01", "N 1.00 -2.62 -1.44", "N 1.00 -2.62 1.45", "Si 2.40 -1.56 -1.44", "Si 2.40 -1.56 1.46", "Si -2.28 -1.94 -1.44", "Si -2.28 -1.94 1.45", "N -1.07 1.75 -2.91", "N -1.07 1.75 2.92", "N 2.35 -0.59 -2.89", "N 2.34 -0.59 2.90", "Si 2.21 1.16 -2.91", "Si 2.20 1.16 2.92", "Si -2.48 0.74 -2.90", "Si -2.49 0.74 2.91", "N -1.42 -2.37 -2.89", "N -1.42 -2.37 2.91", "N 3.69 1.76 0.01", "Si 0.16 -3.07 -2.89", "Si 0.16 -3.08 2.90", "N -3.85 1.80 0.01", "N -0.06 4.00 -1.45", "N -0.06 4.00 1.46"], "highest_saddle": ["P 0.00 0.00 0.00", "N -1.30 -1.85 -0.67", "N 1.31 1.94 0.68", "Si 2.30 -1.09 0.68", "Si -2.35 1.19 -0.68", "Si -2.18 -1.41 0.79", "Si 2.20 1.51 -0.78", "Si 0.27 -2.68 -0.71", "N 1.15 -2.43 0.76", "N 2.69 -0.16 -0.79", "N -2.69 0.26 0.79", "N -1.15 2.48 -0.75", "Si -0.27 2.75 0.72", "N 2.38 -0.19 2.18", "N -2.40 0.27 -2.17", "N 1.08 -2.17 -2.17", "N -1.37 -1.97 2.22", "N 1.36 2.05 -2.21", "N -1.08 2.25 2.18", "Si -2.18 -1.44 -2.16", "Si 2.18 1.52 2.17", "Si 0.22 -2.70 2.19", "Si 2.49 -1.13 -2.19", "Si -0.23 2.77 -2.18", "Si -2.49 1.21 2.20", "N -1.34 -1.91 -3.61", "N 1.34 2.00 3.62", "N 1.02 -2.17 3.64", "N 2.40 -0.17 -3.64", "N -2.41 0.25 3.65", "N 3.76 -2.14 0.72", "N -1.03 2.25 -3.63", "N -3.77 -2.15 0.74", "N -0.01 -4.38 -0.75", "N 3.78 2.24 -0.74", "N -3.79 2.23 -0.72", "Si 0.24 -2.64 -3.61", "Si 2.42 -1.14 3.62"]}, "warnings_in_any_run_including_those_set_aside": {"cutoff_below_recommended": "The cutoff of 420 eV is below the recommended 500 eV.", "neb_end_point": "The first end point is at least 0.190 eV higher than another geometry on the same side of the energy maximum, so the barrier from this end point is underestimated.", "lost_moment": "An atom or the cell lost its initial magnetic moment."}, "run_times": ["a first look at one charge, with several r²SCAN relaxations side by side, in our DFT code (127 atoms): 285 s on 16 vCPUs (AMD EPYC).", "a stretch of the search, which is many r²SCAN relaxations and elastic bands, in our DFT code, 2 runs (127 to 281 atoms): 2,029 to 5,491 s each on 16 vCPUs (AMD EPYC).", "r²SCAN single point, in our DFT code, 2 runs (127 atoms): 21 to 27 s each on 16 vCPUs (AMD EPYC).", "r²SCAN single point, at the higher cutoff and on the finer mesh, in our DFT code, 2 runs (281 atoms): 46 to 57 s each on 16 vCPUs (AMD EPYC).", "relaxations in r²SCAN and then in HSE06, in our DFT code (127 atoms): 117 s on 16 vCPUs (AMD EPYC).", "elastic bands in r²SCAN and then in HSE06, with their ends' relaxations, in our DFT code (127 atoms): 544 s on 16 vCPUs (AMD EPYC).", "HSE06 single point, in our DFT code (127 atoms): 68 s on 16 vCPUs (AMD EPYC).", "r²SCAN single points that test a closed shell against spin-polarised states, in our DFT code (281 atoms): 228 s on 16 vCPUs (AMD EPYC).", "r²SCAN and HSE06 single points that test a closed shell against spin-polarised states, in our DFT code, 2 runs (127 atoms): 420 to 445 s each on 16 vCPUs (AMD EPYC)."]}